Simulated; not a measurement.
{"formula": "MgZn2F6", "space_group": "P4_2/mnm", "property": "band gap", "method": {"name": "HSE06, without phonons or spin–orbit coupling, but for the values that name the coupling", "program": "dft"}, "notes": ["HSE06's band edges were sought on its k-mesh, at points where the ground state's bands lie at or near their edges, and where its own levels pointed to a narrower gap. So a place that symmetry doesn't fix is usually taken from those bands, and is only rough.", "Coordinates of k are in the reciprocal axes of the conventional cell."], "structure": {"cell": {"a": 4.677, "c": 9.3}, "sites": [["Mg", "2a", 0, 0, 0], ["Zn", "4e", 0, 0, 0.3336], ["F", "4f", 0.2996, 0.2996, 0], ["F", "8j", 0.3046, 0.3046, 0.3365]], "relaxed_in": "r²SCAN", "starting_structure": "a calculated one from the Alexandria database"}, "values": {"band_gap_eV": 6.97, "gap_type": "indirect", "valence_top_at": "near k = (0.38, 0, 0)", "conduction_bottom_at": "Γ", "least_direct_gap_eV": 7.36, "least_direct_gap_at": "Γ", "band_gap_with_spin_orbit_eV": 6.96}, "ground_state": {"method": "r²SCAN", "program": "dft", "energy_above_hull_meV_per_atom": 2, "band_gap_eV": 5.18, "magnetic_order": "none"}, "notes_on_the_results": {"notes": ["The gap with spin–orbit coupling is HSE06's, less the 0.01 eV that the coupling takes from the gap in r²SCAN on this structure."], "on_the_method": {"known_error": "In our tests on 19 halides to which it gave over 6 eV, HSE06 was 2 eV narrower than the measured gap on average."}}, "run_times": {"this_property": ["HSE06 single point with band energies (18 atoms, 32 k-points, bands at 2 k-points): 15 s on 16 vCPUs (AMD EPYC).", "r²SCAN+SOC single point with band energies (18 atoms, 75 k-points, with a search for the band edges over many further k-points): 9 s on 16 vCPUs (AMD EPYC).", "Together these used 6.4 vCPU-minutes.", "Of these, the runs added for a study of the band edges with spin–orbit coupling (methods run: r²SCAN+SOC) used 2.4 vCPU-minutes.", "A calculation may also rest on runs that weren't added for it."]}}